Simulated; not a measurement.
{"material": "amorphous Hf₆₉Nb₂₅Bi₆ oxide", "family": "optical oxide films and glasses", "design": {"base": "Hf", "second": "Bi", "second_percent": 6, "third": "Nb", "third_percent": 25, "fourth": null, "fourth_percent": 0}, "nominal_atomic_percent": {"Bi": 1.94, "Hf": 22.29, "Nb": 8.08, "O": 67.69}, "method": "One cell of this glass, which learned potentials quenched from the melt and DFT then relaxed. One cell's values scatter about the glass's. Springs kept the hot anions from pairing. So fast a quench leaves more disorder than a real glass has, and the composition may really crystallise or unmix. VASP then calculated the cells in r²SCAN+rVV10 at one k-point, without spin. A cell counts as relaxed if no force is over 0.15 eV/Å. A learned potential proposes how the ions follow a strain or a field, and directions in which it slides are pinned. That can leave one cell's modulus a fifth too high. The moduli are Voigt's averages, an upper bound. Neighbours are counted within 1.32 times the cation's usual distance to its three nearest anions, and their means are over the cations. The mean bond length averages each kind of bond's median. The formation energy is from the elements' crystals and molecules, whose runs had their own cutoff and k-meshes, with no correction. The electrons' responses are plain r²SCAN's. The spectrum is of independent electrons on a finer mesh, with the empty bands raised by HSE06's shift. Tauc's line is fitted where α is 30,000 to 200,000 per cm, and no gap is given where it ends well below the cells' lowest transitions. The index is at 633 nm, from ε∞ in a finite field, with that spectrum's dispersion.", "check_against_measurements": {"summary": "Against measurements on dense films and bulk glasses of oxides and oxynitrides, this method's mean error, and its root-mean-square error in a change, were: density 1% low and 5% (45 cases); Young's modulus 18% low and 21% (29 cases); index 1% high and 3% (34 cases); dielectric constant κ 3% low and 37% (76 cases); Tauc gap 13% low and 23% (31 cases, and 1 with no value). Over amorphous materials of all sorts, they were 1% high and 2% for 50 bond lengths, and 1% high and 13% for 53 coordination numbers. No formation energy or thermal conductivity was compared.", "properties": {"density": {"bar": "met", "least_change_taken_as_resolved": "12%"}, "Young's modulus": {"bar": "missed, with an error in a change of 21% (23% among films), against a bar of 11% and 64% for predicting no change", "least_change_taken_as_resolved": "26%"}, "refractive index": {"bar": "missed, with an error in a change of 4.1% among films, against a bar of 3.5% and 19% for predicting no change", "least_change_taken_as_resolved": "7%"}, "dielectric constant κ": {"bar": "missed, with an error in a change of 37% (45% among films), against a bar of 15% and 90% for predicting no change", "least_change_taken_as_resolved": "57%"}, "Tauc gap": {"bar": "missed, with an error in a change of 23%, against a bar of 9% and 39% for predicting no change", "least_change_taken_as_resolved": "26%"}, "mean bond length": {"bar": "missed, with an error in a change of 2.7% among films, against a bar of 2% and 22% for predicting no change", "least_change_taken_as_resolved": "4%"}, "mean coordination number": {"bar": "missed, with an error in a change of 13% (15% among films), against a bar of 10% and 69% for predicting no change", "least_change_taken_as_resolved": "17%"}}}, "atoms_in_the_cell": {"Bi": 2, "Hf": 22, "Nb": 8, "O": 67}, "density_g_per_cm3": 7.901, "youngs_modulus_gpa": 138.246, "mean_coordination": 6.156, "mean_bond_length_angstrom": 2.076, "formation_energy_ev_per_atom": -3.368, "bulk_modulus_gpa": 119.686, "shear_modulus_gpa": 52.867, "failures": [], "structure_from_the_learned_potential": {"cubic_cell_side_angstrom": 10.927, "positions_angstrom": {"Bi": [[3.657, 1.648, 3.307], [9.264, 8.241, 1.569]], "Hf": [[0.725, 6.523, 4.228], [5.727, 5.002, 8.309], [6.883, 1.094, 1.928], [9.63, 5.015, 1.776], [6.142, 8.732, 7.41], [6.034, 9.51, 0.014], [3.15, 10.189, 9.699], [0.614, 7.16, 10.103], [0.232, 3.305, 3.767], [5.767, 1.803, 9.125], [6.264, 1.116, 5.845], [9.806, 1.868, 0.504], [0.746, 10.408, 1.295], [2.771, 4.732, 1.996], [3.203, 2.009, 7.031], [2.877, 7.696, 7.672], [6.099, 4.052, 1.222], [0.877, 5.062, 7.148], [7.466, 4.217, 4.399], [8.811, 3.952, 9.329], [10.499, 8.805, 7.045], [5.497, 9.591, 3.889]], "Nb": [[8.514, 10.845, 9.278], [4.341, 6.66, 10.81], [6.204, 6.913, 2.643], [1.804, 10.058, 4.855], [4.182, 6.186, 5.166], [1.604, 2.637, 9.904], [9.652, 0.204, 4.123], [8.597, 6.479, 7.313]], "O": [[6.096, 9.878, 5.783], [10.568, 3.186, 1.806], [7.515, 10.916, 0.191], [10.604, 10.0, 5.341], [7.178, 9.205, 9.222], [4.702, 7.71, 3.549], [10.768, 3.291, 9.917], [2.542, 3.699, 0.072], [10.166, 7.587, 8.692], [7.824, 5.672, 8.948], [2.555, 10.327, 0.632], [8.102, 0.264, 4.982], [9.926, 4.857, 7.833], [1.741, 3.341, 7.865], [5.598, 5.053, 10.388], [1.628, 6.198, 8.618], [2.56, 6.324, 0.399], [5.761, 10.209, 1.908], [4.381, 3.37, 2.135], [8.429, 8.355, 6.837], [2.881, 5.763, 3.783], [0.946, 1.448, 0.372], [7.498, 5.5, 2.161], [9.921, 10.368, 8.222], [6.194, 7.542, 0.785], [10.609, 6.876, 6.127], [7.155, 2.834, 5.706], [1.624, 8.999, 6.646], [0.727, 4.574, 5.209], [4.701, 5.719, 1.673], [9.925, 6.869, 2.992], [7.183, 8.341, 3.293], [0.35, 8.478, 0.753], [2.352, 6.321, 6.171], [1.856, 8.678, 9.25], [8.802, 1.803, 9.62], [4.992, 0.1, 10.078], [4.306, 9.165, 8.207], [4.472, 3.215, 8.533], [2.119, 3.098, 3.16], [6.914, 2.989, 2.78], [10.409, 1.783, 4.727], [0.77, 5.23, 2.556], [2.525, 1.108, 8.979], [4.246, 6.47, 8.896], [1.199, 0.122, 3.262], [10.176, 6.03, 0.147], [9.333, 4.284, 3.747], [1.497, 8.32, 4.047], [4.211, 8.539, 10.701], [6.509, 6.801, 7.397], [5.862, 5.552, 4.155], [4.298, 2.224, 5.292], [5.915, 0.751, 3.814], [2.079, 0.728, 5.985], [6.124, 2.231, 0.325], [4.436, 7.759, 6.179], [10.008, 9.805, 2.685], [8.849, 1.147, 2.272], [4.706, 4.967, 6.455], [7.243, 0.619, 8.0], [8.452, 3.794, 0.416], [3.612, 10.121, 4.317], [4.887, 0.963, 7.415], [7.018, 3.35, 8.572], [8.118, 5.504, 5.873], [10.025, 10.789, 0.024]]}}, "structure_relaxed_by_dft": {"cubic_cell_side_angstrom": 10.899, "positions_angstrom": {"Bi": [[3.644, 1.605, 3.274], [9.234, 8.217, 1.525]], "Hf": [[0.731, 6.503, 4.199], [5.707, 4.985, 8.296], [6.871, 1.091, 1.934], [9.61, 5.001, 1.772], [6.147, 8.733, 7.396], [6.019, 9.476, 0.022], [3.144, 10.172, 9.674], [0.628, 7.141, 10.075], [0.226, 3.274, 3.765], [5.77, 1.788, 9.113], [6.225, 1.12, 5.829], [9.78, 1.873, 0.492], [0.754, 10.392, 1.298], [2.759, 4.707, 1.996], [3.205, 2.035, 7.006], [2.888, 7.68, 7.656], [6.09, 4.035, 1.219], [0.857, 5.074, 7.112], [7.458, 4.206, 4.4], [8.781, 3.933, 9.293], [10.483, 8.789, 7.019], [5.493, 9.565, 3.873]], "Nb": [[8.508, 10.793, 9.271], [4.319, 6.639, 10.784], [6.178, 6.882, 2.642], [1.799, 10.034, 4.855], [4.167, 6.176, 5.156], [1.603, 2.642, 9.856], [9.622, 0.197, 4.097], [8.565, 6.471, 7.323]], "O": [[6.06, 9.871, 5.767], [10.541, 3.172, 1.806], [7.501, 10.875, 0.212], [10.568, 9.964, 5.327], [7.176, 9.162, 9.22], [4.687, 7.683, 3.562], [10.733, 3.286, 9.881], [2.516, 3.695, 0.089], [10.132, 7.543, 8.653], [7.799, 5.664, 8.961], [2.565, 10.306, 0.648], [8.046, 0.24, 4.913], [9.888, 4.836, 7.807], [1.736, 3.356, 7.841], [5.573, 5.041, 10.372], [1.632, 6.189, 8.587], [2.532, 6.32, 0.388], [5.737, 10.189, 1.905], [4.375, 3.352, 2.122], [8.403, 8.346, 6.816], [2.87, 5.759, 3.77], [0.933, 1.432, 0.355], [7.488, 5.488, 2.158], [9.916, 10.337, 8.2], [6.175, 7.513, 0.778], [10.601, 6.856, 6.116], [7.17, 2.81, 5.696], [1.638, 8.985, 6.623], [0.743, 4.566, 5.184], [4.679, 5.706, 1.673], [9.892, 6.846, 2.977], [7.171, 8.316, 3.283], [0.363, 8.466, 0.734], [2.354, 6.318, 6.148], [1.84, 8.669, 9.215], [8.756, 1.79, 9.588], [4.981, 0.099, 10.063], [4.31, 9.152, 8.201], [4.448, 3.201, 8.543], [2.121, 3.094, 3.172], [6.911, 2.983, 2.777], [10.365, 1.769, 4.74], [0.768, 5.21, 2.535], [2.507, 1.107, 8.946], [4.226, 6.453, 8.872], [1.177, 0.154, 3.258], [10.143, 6.035, 0.144], [9.323, 4.286, 3.745], [1.496, 8.302, 4.025], [4.191, 8.518, 10.675], [6.489, 6.799, 7.415], [5.84, 5.52, 4.137], [4.299, 2.219, 5.269], [5.877, 0.766, 3.796], [2.081, 0.736, 5.967], [6.122, 2.217, 0.325], [4.443, 7.745, 6.172], [9.996, 9.774, 2.668], [8.845, 1.147, 2.263], [4.702, 4.94, 6.44], [7.211, 0.584, 7.983], [8.433, 3.778, 0.416], [3.598, 10.09, 4.289], [4.862, 0.971, 7.408], [6.99, 3.345, 8.529], [8.087, 5.487, 5.878], [9.983, 10.748, 10.899]]}}, "run_times": ["melt and quench on the learned potential PET-MAD-S 1.6 (with VASP's single points, to correct its pressure), 6 runs (99 atoms): 6,188 to 8,534 s each on 4 vCPUs (AMD EPYC).", "r²SCAN+rVV10 relaxation in VASP, 6 runs (99 atoms): 338 to 886 s each on 16 vCPUs (AMD EPYC, Intel Xeon).", "r²SCAN response to a field in VASP, 4 runs (99 atoms): 2,414 to 3,057 s each on 16 vCPUs (AMD EPYC).", "r²SCAN response to a field in VASP (again, by damped steps, as the Born charges had missed their sum rule), 2 runs (99 atoms): 4,885 to 5,458 s each on 16 vCPUs (AMD EPYC).", "r²SCAN+rVV10 force constants in VASP, 4 runs (99 atoms): 699 to 1,192 s each on 16 vCPUs (AMD EPYC, Intel Xeon).", "r²SCAN+rVV10 elastic constants in VASP, 6 runs (99 atoms): 934 to 2,097 s each on 16 vCPUs (AMD EPYC, Intel Xeon).", "HSE06 levels in VASP, 4 runs (99 atoms): 186 to 452 s each on 16 vCPUs (AMD EPYC, Intel Xeon).", "r²SCAN optical spectrum in VASP, 4 runs (99 atoms): 591 to 885 s each on 16 vCPUs (AMD EPYC, Intel Xeon)."]}